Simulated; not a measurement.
{"material": "Ti₃SiC₂ on CdTe(001)", "family": "semiconductors under one contact", "design": {"semiconductor": "CdTe", "face": "(001)", "contact": "Ti3SiC2"}, "name": "Ti₃SiC₂ on CdTe(001)", "semiconductor": "CdTe", "semiconductor_face": "(001)", "contact": "Ti3SiC2", "contact_structure": "MAX phase", "contact_space_group": "P6_3/mmc", "spin": "none, so any magnetic order is left out", "terminating_element": null, "segregated_element": null, "method": "Periodic cells of alternating semiconductor and contact, each with two interfaces and its own orientation of the contact, which takes the strain. The learned potential PET-MAD chose each cell's endings and arrangement. Our DFT code then relaxed all but the semiconductor's middle in r²SCAN (PAW, 480 eV). A barrier joins r²SCAN's Fermi level to the bulk's HSE06 band edges through the electrostatic potential in that middle, with spin–orbit coupling in the valence edge. It and the interface energy are means of the cell's two interfaces. The interface energy is against the bulk semiconductor and the strained contact, whose strain energy is the learned potential's, at the chemical potentials given, which are in the middle of any range that is left free, and against the pure element for any added atoms. That with no reservoir has each cell at the potentials that favour it least, of those that the two crystals allow. A relaxation has settled once its forces are under 0.12 eV/Å and the next step promises under 0.03 eV, or once they are under 0.35 eV/Å and two steps have gained under 0.03 eV.", "check_against_measurements": {"summary": "The calculated electron barriers were compared with 84 published values, for cleanly laid metals and a few silicides on 16 semiconductors, and their difference between two semiconductors under one contact was 0.42 eV off (root mean square), or 0.38 eV without two partly finished cases. Diamond, SiC, GaN and ZnO were then set aside, as their barriers had been 0.6 to 1.2 eV off in separate checks of changing the contact, and on the other eleven it was 0.30 eV off, against 0.58 eV for predicting none, with barriers that were 0.16 eV too low on average, and nearly 0.4 eV on ZnS, ZnTe and CdTe. The difference between two contacts on one III–V crystal was worse than predicting none, and so was that between two nitrides or other such compounds on Si or Ge. On Ge, counting a later comparison, six of the seven contacts that were calculated under 0.35 eV measure 0.49 to 0.60. The ordered alloys, InAs, GaSb, AlSb, AlP, BP, BAs, BeTe, CdSe, the polar faces of CdS, compound contacts on any of these but Si and Ge, hole barriers, interface energies and the effect of changing the face are unchecked.", "properties": {"electron barrier": {"bar": "missed, with an error in a change of 0.42 eV, against a bar of 0.40 and 1.50 for predicting no change, once two partly finished cases are counted", "least_change_taken_as_resolved": "0.45 eV"}}, "failed": {"a barrier's change between two contacts on one III–V crystal": "an error in a change of 0.22 eV, against a bar of 0.40 and 0.17 for predicting no change", "a barrier's change between two nitrides or other such compounds on Si or Ge": "an error in a change of 0.36 eV, against a bar of 0.40 and 0.26 for predicting no change"}}, "notes": ["every interface is clean and at 0 K; the search lets the outer 3 to 4 Å of each crystal mix, which for a reactive metal can take up most or all of the contact, as that may be only 11 Å thick", "the search is short and can miss the lowest arrangement, and the barriers have no image lowering or band bending", "the k-mesh is shifted to leave out the zone's centre, so states at a band's very edge aren't sampled; a negative barrier means that the Fermi level lies in the band, and its size is rough", "VASP supplied the band edges' small steps from the k-mesh to the true extrema, and the spin–orbit shift"], "caution": "Some of these results are doubtful; see the notes after them.", "electron_barrier_eV": 0.64, "hole_barrier_eV": 0.6, "hse06_band_gap_eV": 1.24, "interface_energy_J_per_m2": -0.83, "interface_energy_with_no_reservoir_J_per_m2": 1.25, "values_are": "means over the cells", "cells_without_a_result": 0, "barrier_standard_error_eV": 0.32, "barrier_standard_error_is": "from the difference between a cell's two interfaces", "chemical_potentials_against_the_elements_eV": {"Cd": -0.57, "Te": -0.57, "Ti": -0.65, "Si": -1.95, "C": -0.97}, "cells": [{"contact_face": "(0001)", "contact_strains_percent": [7.0, 2.9], "area_angstrom2": 107.6, "formula": "C48Cd34Si12Te42Ti72", "electron_barrier_eV": 0.64, "hole_barrier_eV": 0.6, "interface_energy_J_per_m2": -0.83, "rough_electron_barriers_at_the_semiconductors_upper_and_lower_faces_from_the_field_in_its_middle_eV": [0.32, 0.95], "k_mesh": [4, 2, 1], "largest_force_eV_per_angstrom": 0.02, "relaxation_settled": true, "thickest_mixed_layer_angstrom": 0.0, "contact_atoms": 132, "contact_atoms_over_3.6_angstrom_from_the_semiconductors": 96, "structure_from_the_learned_potential": {"lattice_angstrom": [[4.639, 4.639, 0.0], [-13.917, 9.278, 0.0], [-3.5, 2.065, 40.253]], "species": ["Ti", "Ti", "Ti", "Ti", "Ti", "Ti", "Ti", "Ti", "Ti", "Ti", "Ti", "Ti", "C", "C", "C", "C", "C", "C", "C", "C", "C", "C", "C", "C", "Ti", "Ti", "Ti", "Ti", "Ti", "Ti", "Ti", "Ti", "Ti", "Ti", "Ti", "Ti", "Te", "Te", "Te", "Te", "Te", "Te", "Cd", "Cd", "Cd", "Cd", "Te", "Te", "Te", "Te", "Te", "Cd", "Cd", "Cd", "Cd", "Cd", "Te", "Te", "Te", "Te", "Te", "Cd", "Cd", "Cd", "Cd", "Cd", "Te", "Te", "Te", "Te", "Te", "Cd", "Cd", "Cd", "Cd", "Cd", "Te", "Te", "Te", "Te", "Te", "Cd", "Cd", "Cd", "Cd", "Cd", "Te", "Te", "Te", "Te", "Te", "Cd", "Cd", "Cd", "Cd", "Cd", "Te", "Te", "Te", "Te", "Te", "Cd", "Cd", "Cd", "Cd", "Cd", "Te", "Te", "Te", "Te", "Te", "Te", "Ti", "Ti", "Ti", "Ti", "Ti", "Ti", "Ti", "Ti", "Ti", "Ti", "Ti", "Ti", "C", "C", "C", "C", "C", "C", "C", "C", "C", "C", "C", "C", "Ti", "Ti", "Ti", "Ti", "Ti", "Ti", "Ti", "Ti", "Ti", "Ti", "Ti", "Ti", "C", "C", "C", "C", "C", "C", "C", "C", "C", "C", "C", "C", "Ti", "Ti", "Ti", "Ti", "Ti", "Ti", "Ti", "Ti", "Ti", "Ti", "Ti", "Ti", "Si", "Si", "Si", "Si", "Si", "Si", "Si", "Si", "Si", "Si", "Si", "Si", "Ti", "Ti", "Ti", "Ti", "Ti", "Ti", "Ti", "Ti", "Ti", "Ti", "Ti", "Ti", "C", "C", "C", "C", "C", "C", "C", "C", "C", "C", "C", "C"], "cartesian_positions_angstrom": [[-10.606, 12.093, -15.766], [-6.734, 8.242, -15.744], [-5.953, 5.135, -15.726], [-3.641, 7.455, -15.722], [-12.931, 9.781, -15.762], [2.54, 5.922, -15.723], [-4.432, 10.551, -15.73], [-7.503, 11.318, -15.747], [-9.831, 9.002, -15.741], [0.201, 3.582, -15.703], [-0.548, 6.681, -15.679], [-2.861, 4.359, -15.682], [-11.124, 10.297, -14.557], [-1.834, 7.984, -14.497], [-7.243, 6.43, -14.469], [2.039, 4.086, -14.474], [-4.943, 8.742, -14.447], [-8.797, 12.605, -14.487], [-4.148, 5.656, -14.4], [-0.29, 1.766, -14.428], [-8.035, 9.52, -14.436], [-5.704, 11.844, -14.437], [-1.068, 4.872, -14.369], [1.25, 7.184, -14.367], [-5.488, 6.983, -13.489], [-3.135, 9.268, -13.497], [3.814, 4.62, -13.501], [1.54, 2.27, -13.49], [-8.499, 7.7, -13.468], [-11.652, 8.492, -13.472], [-9.324, 10.835, -13.461], [0.797, 5.33, -13.424], [-2.356, 6.206, -13.397], [-4.681, 3.882, -13.392], [-6.25, 10.042, -13.395], [-1.598, 3.039, -13.34], [-7.639, 11.521, -11.363], [-11.194, 10.326, -11.324], [-6.675, 8.022, -11.281], [-2.827, 4.545, -11.27], [-1.98, 8.306, -11.251], [2.571, 5.488, -11.25], [-4.465, 10.543, -11.022], [0.219, 3.312, -10.869], [-9.552, 9.436, -8.792], [-4.625, 4.518, -8.779], [-9.308, 6.779, -8.269], [0.035, 2.219, -8.296], [-4.593, 7.158, -8.207], [0.018, 6.542, -8.178], [-9.357, 12.024, -8.122], [-7.082, 11.582, -6.551], [-2.273, 6.936, -6.564], [-6.876, 6.943, -6.58], [2.214, 2.367, -6.569], [-2.264, 2.324, -6.646], [-11.598, 9.278, -4.92], [-2.32, 9.278, -4.92], [-6.959, 9.278, -4.92], [2.32, 4.639, -4.92], [-2.32, 4.639, -4.92], [-4.639, 9.278, -3.28], [0.0, 4.639, -3.28], [-4.639, 4.639, -3.28], [-9.278, 9.278, -3.28], [0.0, 0.0, -3.28], [-9.278, 6.959, -1.64], [0.0, 6.959, -1.64], [-4.639, 6.959, -1.64], [-9.278, 11.598, -1.64], [0.0, 2.32, -1.64], [-2.32, 6.959, 0.0], [2.32, 2.32, 0.0], [-2.32, 2.32, 0.0], [-6.959, 6.959, 0.0], [-6.959, 11.598, 0.0], [-2.32, 9.278, 1.64], [2.32, 4.639, 1.64], [-2.32, 4.639, 1.64], [-6.959, 9.278, 1.64], [-11.598, 9.278, 1.64], [0.0, 4.639, 3.28], [-9.278, 9.278, 3.28], [0.0, 0.0, 3.28], [-4.639, 4.639, 3.28], [-4.639, 9.278, 3.28], [0.0, 6.959, 4.92], [-9.278, 11.598, 4.92], [0.0, 2.32, 4.92], [-4.639, 6.959, 4.92], [-9.278, 6.959, 4.92], [2.333, 2.462, 6.464], [-6.954, 6.886, 6.56], [-6.944, 11.445, 6.54], [-2.3, 2.275, 6.591], [-2.289, 7.114, 6.596], [2.05, 4.604, 8.183], [-11.698, 9.278, 7.952], [-2.755, 9.346, 8.259], [-2.247, 4.688, 8.295], [-6.857, 9.22, 8.333], [-4.839, 4.952, 9.168], [-9.423, 9.343, 9.445], [4.484, 4.558, 9.437], [-1.409, 4.588, 11.043], [-6.604, 9.358, 11.22], [-8.854, 11.596, 11.284], [-9.288, 7.137, 11.459], [-4.646, 7.01, 11.511], [0.779, 1.777, 11.555], [-0.948, 7.985, 11.608], [1.777, 5.557, 11.625], [-6.623, 11.314, 13.608], [-8.914, 8.986, 13.652], [-2.763, 7.463, 13.687], [1.085, 3.646, 13.69], [-5.087, 5.144, 13.707], [-1.207, 1.304, 13.742], [0.332, 6.686, 13.737], [-8.191, 5.948, 13.737], [-12.096, 9.834, 13.757], [-5.818, 8.197, 13.758], [-9.717, 12.096, 13.785], [-2.002, 4.378, 13.826], [-10.742, 8.487, 14.624], [-5.334, 10.048, 14.672], [-6.888, 4.625, 14.69], [-1.484, 6.173, 14.717], [-7.656, 7.716, 14.689], [-0.697, 3.102, 14.725], [-3.803, 3.85, 14.724], [-11.534, 11.605, 14.708], [-13.847, 9.26, 14.72], [-8.424, 10.807, 14.694], [-4.556, 6.942, 14.792], [1.618, 5.409, 14.822], [-7.147, 9.538, 15.96], [-9.479, 7.212, 15.965], [-7.89, 12.606, 15.976], [-10.23, 10.274, 15.976], [-0.968, 7.977, 16.008], [-4.048, 8.758, 15.986], [-6.378, 6.426, 15.994], [0.585, 1.811, 16.012], [2.892, 4.12, 16.01], [-0.177, 4.893, 16.031], [-3.294, 5.67, 16.019], [-2.519, 2.556, 16.04], [-2.0, 4.376, 17.289], [1.099, 3.597, 17.279], [0.318, 6.699, 17.292], [-1.215, 1.283, 17.276], [-12.032, 9.778, 17.234], [-8.95, 9.008, 17.232], [-5.869, 8.248, 17.236], [-9.714, 12.093, 17.236], [-6.627, 11.332, 17.231], [-8.186, 5.928, 17.24], [-5.097, 5.146, 17.257], [-2.77, 7.475, 17.256], [-0.705, 3.084, 18.34], [-11.512, 11.577, 18.298], [1.619, 5.4, 18.343], [-13.835, 9.255, 18.291], [-10.751, 8.495, 18.298], [-7.664, 7.727, 18.293], [-4.589, 6.968, 18.292], [-8.434, 10.814, 18.292], [-5.345, 10.043, 18.289], [-6.907, 4.644, 18.304], [-3.81, 3.873, 18.337], [-1.496, 6.186, 18.334], [-2.501, 2.539, 20.265], [0.637, 1.721, 20.253], [-0.182, 4.881, 20.266], [2.983, 4.04, 20.255], [-7.901, 12.582, 20.252], [-9.439, 7.159, 20.259], [-6.325, 6.396, 20.269], [-10.21, 10.275, 20.253], [-7.101, 9.486, 20.259], [-4.042, 8.71, 20.269], [-0.993, 7.997, 20.269], [-3.335, 5.701, 20.27], [-0.704, 3.079, 22.18], [-11.524, 11.577, 22.202], [1.619, 5.396, 22.184], [-13.837, 9.262, 22.205], [-10.75, 8.488, 22.21], [-7.654, 7.716, 22.226], [-4.578, 6.961, 22.252], [-8.424, 10.809, 22.209], [-5.337, 10.037, 22.231], [-6.903, 4.635, 22.241], [-3.812, 3.87, 22.2], [-1.499, 6.189, 22.207], [-2.006, 4.374, 23.24], [1.105, 3.592, 23.24], [0.319, 6.695, 23.242], [-1.219, 1.271, 23.244], [-12.038, 9.777, 23.264], [-8.945, 9.006, 23.266], [-5.86, 8.232, 23.303], [-9.72, 12.097, 23.266], [-6.629, 11.328, 23.269], [-8.17, 5.917, 23.298], [-5.095, 5.146, 23.3], [-2.772, 7.467, 23.3]]}, "structure_relaxed_in_r2scan": {"lattice_angstrom": [[4.639, 4.639, 0.0], [-13.917, 9.278, 0.0], [-3.494, 2.086, 40.359]], "species": ["Ti", "Ti", "Ti", "Ti", "Ti", "Ti", "Ti", "Ti", "Ti", "Ti", "Ti", "Ti", "C", "C", "C", "C", "C", "C", "C", "C", "C", "C", "C", "C", "Ti", "Ti", "Ti", "Ti", "Ti", "Ti", "Ti", "Ti", "Ti", "Ti", "Ti", "Ti", "Te", "Te", "Te", "Te", "Te", "Te", "Cd", "Cd", "Cd", "Cd", "Te", "Te", "Te", "Te", "Te", "Cd", "Cd", "Cd", "Cd", "Cd", "Te", "Te", "Te", "Te", "Te", "Cd", "Cd", "Cd", "Cd", "Cd", "Te", "Te", "Te", "Te", "Te", "Cd", "Cd", "Cd", "Cd", "Cd", "Te", "Te", "Te", "Te", "Te", "Cd", "Cd", "Cd", "Cd", "Cd", "Te", "Te", "Te", "Te", "Te", "Cd", "Cd", "Cd", "Cd", "Cd", "Te", "Te", "Te", "Te", "Te", "Cd", "Cd", "Cd", "Cd", "Cd", "Te", "Te", "Te", "Te", "Te", "Te", "Ti", "Ti", "Ti", "Ti", "Ti", "Ti", "Ti", "Ti", "Ti", "Ti", "Ti", "Ti", "C", "C", "C", "C", "C", "C", "C", "C", "C", "C", "C", "C", "Ti", "Ti", "Ti", "Ti", "Ti", "Ti", "Ti", "Ti", "Ti", "Ti", "Ti", "Ti", "C", "C", "C", "C", "C", "C", "C", "C", "C", "C", "C", "C", "Ti", "Ti", "Ti", "Ti", "Ti", "Ti", "Ti", "Ti", "Ti", "Ti", "Ti", "Ti", "Si", "Si", "Si", "Si", "Si", "Si", "Si", "Si", "Si", "Si", "Si", "Si", "Ti", "Ti", "Ti", "Ti", "Ti", "Ti", "Ti", "Ti", "Ti", "Ti", "Ti", "Ti", "C", "C", "C", "C", "C", "C", "C", "C", "C", "C", "C", "C"], "cartesian_positions_angstrom": [[-10.619, 12.086, -15.807], [-6.743, 8.235, -15.775], [-5.972, 5.13, -15.796], [-3.649, 7.462, -15.799], [-12.933, 9.779, -15.814], [2.528, 5.912, -15.753], [-4.44, 10.538, -15.764], [-7.524, 11.314, -15.769], [-9.843, 9.006, -15.764], [0.193, 3.574, -15.739], [-0.565, 6.686, -15.722], [-2.884, 4.358, -15.722], [-11.137, 10.303, -14.572], [-1.855, 7.989, -14.545], [-7.243, 6.433, -14.479], [2.033, 4.093, -14.477], [-4.945, 8.725, -14.472], [-8.806, 12.594, -14.514], [-4.161, 5.641, -14.465], [-0.299, 1.755, -14.45], [-8.039, 9.504, -14.464], [-5.712, 11.831, -14.463], [-1.083, 4.866, -14.407], [1.239, 7.172, -14.409], [-5.472, 6.976, -13.508], [-3.137, 9.255, -13.523], [3.814, 4.63, -13.509], [1.517, 2.269, -13.504], [-8.513, 7.689, -13.479], [-11.66, 8.482, -13.517], [-9.324, 10.822, -13.496], [0.771, 5.329, -13.436], [-2.381, 6.19, -13.462], [-4.692, 3.87, -13.455], [-6.262, 10.034, -13.426], [-1.616, 3.046, -13.378], [-7.614, 11.502, -11.404], [-11.162, 10.3, -11.38], [-6.702, 7.966, -11.318], [-2.907, 4.545, -11.34], [-1.944, 8.192, -11.34], [2.535, 5.46, -11.287], [-4.49, 10.496, -11.057], [0.158, 3.299, -10.921], [-9.526, 9.388, -8.733], [-4.548, 4.552, -8.714], [-9.309, 6.721, -8.26], [0.025, 2.19, -8.318], [-4.583, 7.198, -8.209], [0.015, 6.565, -8.183], [-9.346, 11.995, -8.14], [-7.1, 11.585, -6.53], [-2.264, 6.944, -6.555], [-6.859, 6.944, -6.573], [2.213, 2.372, -6.589], [-2.26, 2.318, -6.64], [-11.598, 9.278, -4.92], [-2.32, 9.278, -4.92], [-6.959, 9.278, -4.92], [2.32, 4.639, -4.92], [-2.32, 4.639, -4.92], [-4.639, 9.278, -3.28], [0.0, 4.639, -3.28], [-4.639, 4.639, -3.28], [-9.278, 9.278, -3.28], [0.0, 0.0, -3.28], [-9.278, 6.959, -1.64], [0.0, 6.959, -1.64], [-4.639, 6.959, -1.64], [-9.278, 11.598, -1.64], [0.0, 2.32, -1.64], [-2.32, 6.959, 0.0], [2.32, 2.32, 0.0], [-2.32, 2.32, 0.0], [-6.959, 6.959, 0.0], [-6.959, 11.598, 0.0], [-2.32, 9.278, 1.64], [2.32, 4.639, 1.64], [-2.32, 4.639, 1.64], [-6.959, 9.278, 1.64], [-11.598, 9.278, 1.64], [0.0, 4.639, 3.28], [-9.278, 9.278, 3.28], [0.0, 0.0, 3.28], [-4.639, 4.639, 3.28], [-4.639, 9.278, 3.28], [0.0, 6.959, 4.92], [-9.278, 11.598, 4.92], [0.0, 2.32, 4.92], [-4.639, 6.959, 4.92], [-9.278, 6.959, 4.92], [2.332, 2.453, 6.468], [-6.954, 6.862, 6.552], [-6.951, 11.455, 6.54], [-2.307, 2.253, 6.58], [-2.302, 7.106, 6.576], [2.071, 4.594, 8.195], [-11.674, 9.273, 7.991], [-2.734, 9.328, 8.259], [-2.205, 4.668, 8.241], [-6.805, 9.211, 8.317], [-4.8, 4.837, 9.105], [-9.359, 9.241, 9.434], [4.497, 4.553, 9.465], [-1.624, 4.489, 11.08], [-6.621, 9.381, 11.25], [-8.848, 11.545, 11.325], [-9.225, 7.091, 11.473], [-4.643, 7.002, 11.556], [0.706, 1.787, 11.581], [-0.924, 7.987, 11.634], [1.669, 5.546, 11.662], [-6.61, 11.321, 13.622], [-8.921, 8.994, 13.645], [-2.759, 7.458, 13.697], [1.07, 3.657, 13.713], [-5.08, 5.147, 13.712], [-1.219, 1.331, 13.744], [0.324, 6.7, 13.771], [-8.185, 5.945, 13.744], [-12.096, 9.846, 13.727], [-5.835, 8.216, 13.752], [-9.725, 12.108, 13.781], [-2.005, 4.389, 13.831], [-10.738, 8.489, 14.608], [-5.329, 10.051, 14.682], [-6.883, 4.623, 14.687], [-1.484, 6.179, 14.744], [-7.66, 7.722, 14.695], [-0.715, 3.116, 14.748], [-3.796, 3.861, 14.746], [-11.541, 11.608, 14.694], [-13.846, 9.283, 14.699], [-8.427, 10.817, 14.681], [-4.565, 6.956, 14.775], [1.613, 5.42, 14.818], [-7.153, 9.549, 15.993], [-9.48, 7.223, 15.997], [-7.885, 12.611, 15.968], [-10.226, 10.28, 15.969], [-0.966, 7.987, 16.012], [-4.06, 8.758, 15.998], [-6.373, 6.448, 16.004], [0.576, 1.827, 16.004], [2.877, 4.147, 16.012], [-0.183, 4.916, 16.073], [-3.292, 5.68, 16.028], [-2.528, 2.566, 16.076], [-2.003, 4.389, 17.339], [1.087, 3.619, 17.296], [0.315, 6.709, 17.343], [-1.231, 1.301, 17.298], [-12.028, 9.779, 17.187], [-8.957, 9.022, 17.267], [-5.881, 8.268, 17.271], [-9.717, 12.107, 17.189], [-6.633, 11.343, 17.267], [-8.199, 5.947, 17.262], [-5.093, 5.156, 17.23], [-2.772, 7.478, 17.229], [-0.693, 3.078, 18.375], [-11.51, 11.581, 18.231], [1.625, 5.4, 18.387], [-13.829, 9.261, 18.228], [-10.78, 8.528, 18.308], [-7.663, 7.733, 18.332], [-4.579, 6.964, 18.252], [-8.455, 10.847, 18.304], [-5.346, 10.048, 18.332], [-6.897, 4.643, 18.244], [-3.839, 3.903, 18.359], [-1.518, 6.225, 18.36], [-2.533, 2.617, 20.307], [0.934, 1.451, 20.289], [-0.237, 4.916, 20.307], [3.235, 3.79, 20.291], [-8.078, 12.78, 20.29], [-9.488, 7.241, 20.291], [-6.073, 6.133, 20.316], [-10.382, 10.466, 20.29], [-7.178, 9.553, 20.287], [-3.741, 8.446, 20.314], [-1.149, 8.18, 20.314], [-3.465, 5.852, 20.313], [-0.699, 3.087, 22.231], [-11.523, 11.594, 22.345], [1.618, 5.405, 22.226], [-13.842, 9.272, 22.35], [-10.784, 8.532, 22.256], [-7.654, 7.722, 22.249], [-4.573, 6.959, 22.383], [-8.462, 10.853, 22.255], [-5.332, 10.042, 22.247], [-6.895, 4.645, 22.381], [-3.839, 3.904, 22.261], [-1.521, 6.224, 22.264], [-2.008, 4.391, 23.283], [1.087, 3.624, 23.305], [0.315, 6.708, 23.286], [-1.239, 1.302, 23.307], [-12.04, 9.789, 23.382], [-8.954, 9.025, 23.293], [-5.878, 8.263, 23.341], [-9.722, 12.109, 23.382], [-6.637, 11.347, 23.285], [-8.192, 5.946, 23.339], [-5.091, 5.155, 23.412], [-2.772, 7.473, 23.411]]}}], "notes_on_the_results": {"notes": ["in cell 1 the two interfaces together are rich in the semiconductor's anions, as the search could choose among a face's endings and add atoms; a real contact with fewer to draw on could have another barrier", "a negative interface energy may mean that the two crystals gain by reacting, or may come from where a free chemical potential was put in its range. The barrier is that of the arrangements found, and another search could give a different one", "the search could add or remove atoms at the chemical potentials given, as if from a reservoir, and the interface energy includes what that gained; had the two crystals been their only source, with pure elements left over, the same cells would give 1.25 J/m², or less if those elements reacted in turn", "the calculated gap is 0.2 to 0.4 eV narrower than the measured one"]}, "run_times": ["structure search with the learned potential PET-MAD (208 atoms): 1,352 s on 16 vCPUs (Intel Xeon).", "r²SCAN relaxation in our DFT code (208 atoms): 528 s on 60 vCPUs (AMD EPYC).", "r²SCAN single point in our DFT code (208 atoms): 410 s on 60 vCPUs (AMD EPYC)."]}